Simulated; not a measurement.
{"series": "O on Si in 3C-SiC", "what_changes": "the dopant's concentration, and with it the shape of its ordered array", "about": "These values are gathered from the members' own records, and the series may have further members that aren't given here. A pair of members is compared in the methods that have both. The methods disagree on it if two put it in opposite orders, each by more than any stated margin, and it's otherwise too close to tell if one is within that margin. Signs are counted likewise. A percentage is null where the mean size is within the margin. Agreement between methods doesn't show that they're right.", "quantities": [{"quantity": "free electrons for each dopant, with holes negative", "methods_and_checks": ["Plane-wave PAW calculations in VASP 6.6.1 (our patched build) of ordered supercells with the undoped lattice, on r²SCAN's structures (with rVV10 in a layered host), with no spin–orbit coupling. Our own script unfolds their bands onto the host's."], "members": [{"member": "1.56% of the Si sites (7.6×10²⁰ cm⁻³)", "note": "It lowers its site's symmetry to the point group mm2. In r²SCAN, TASK and LAK it has a moment. In r²SCAN, TASK and LAK other states lie between the host's edges, so the cell's own gap is narrower.", "r²SCAN": 0.0, "TASK": 0.0, "LAK": 0.0}, {"member": "3.12% of the Si sites (1.5×10²¹ cm⁻³)", "note": "It lowers its site's symmetry to the point group mm2. In HSE06, r²SCAN, TASK and LAK it has a moment. In HSE06, r²SCAN, TASK and LAK other states lie between the host's edges, so the cell's own gap is narrower.", "HSE06": 0.0, "r²SCAN": 0.0, "TASK": 0.0, "LAK": 0.0}, {"member": "6.25% of the Si sites (3.0×10²¹ cm⁻³)", "note": "It lowers its site's symmetry to the point group mm2. In HSE06, r²SCAN, TASK and LAK it has a moment. In HSE06, r²SCAN and TASK a band edge isn't well defined. In LAK other states lie between the host's edges, so the cell's own gap is narrower.", "HSE06": 0.0, "r²SCAN": 0.0, "TASK": 0.0, "LAK": 0.0}], "agreement": {"margin": 0.15, "all methods": {"on_each_member's_sign": {"agree": 0, "disagree": 0, "too_close_to_tell": 3}, "on_each_pair's_order": {"agree": 0, "disagree": 0, "too_close_to_tell": 3}}, "TASK against r²SCAN": {"on_each_member's_sign": {"agree": 0, "disagree": 0, "too_close_to_tell": 3}, "on_each_pair's_order": {"agree": 0, "disagree": 0, "too_close_to_tell": 3}, "mean_difference": 0.0, "mean_absolute_difference_as_percent_of_the_mean_size": null, "mean_absolute_difference_in_changes_between_members_as_percent_of_their_mean_size": null}, "LAK against r²SCAN": {"on_each_member's_sign": {"agree": 0, "disagree": 0, "too_close_to_tell": 3}, "on_each_pair's_order": {"agree": 0, "disagree": 0, "too_close_to_tell": 3}, "mean_difference": 0.0, "mean_absolute_difference_as_percent_of_the_mean_size": null, "mean_absolute_difference_in_changes_between_members_as_percent_of_their_mean_size": null}, "HSE06 against r²SCAN": {"on_each_member's_sign": {"agree": 0, "disagree": 0, "too_close_to_tell": 2}, "on_each_pair's_order": {"agree": 0, "disagree": 0, "too_close_to_tell": 1}, "mean_difference": 0.0, "mean_absolute_difference_as_percent_of_the_mean_size": null, "mean_absolute_difference_in_changes_between_members_as_percent_of_their_mean_size": null}}}, {"quantity": "the gap between the cell's own filled and empty bands, at the undoped lattice, in eV", "methods_and_checks": ["Plane-wave PAW calculations in VASP 6.6.1 (our patched build) of ordered supercells with the undoped lattice, on r²SCAN's structures (with rVV10 in a layered host), with no spin–orbit coupling. Our own script unfolds their bands onto the host's. It's over the k-points that were run, and counts the dopant's own bands. It's negative where they overlap, and isn't given where the carriers are clearly free or a band is partly filled."], "members": [{"member": "1.56% of the Si sites (7.6×10²⁰ cm⁻³)", "note": "It lowers its site's symmetry to the point group mm2. In r²SCAN, TASK and LAK it has a moment. In r²SCAN, TASK and LAK other states lie between the host's edges, so the cell's own gap is narrower.", "r²SCAN": 0.742, "TASK": 0.871, "LAK": 1.01}, {"member": "3.12% of the Si sites (1.5×10²¹ cm⁻³)", "note": "It lowers its site's symmetry to the point group mm2. In HSE06, r²SCAN, TASK and LAK it has a moment. In HSE06, r²SCAN, TASK and LAK other states lie between the host's edges, so the cell's own gap is narrower.", "HSE06": 1.498, "r²SCAN": 0.718, "TASK": 0.857, "LAK": 0.988}, {"member": "6.25% of the Si sites (3.0×10²¹ cm⁻³)", "note": "It lowers its site's symmetry to the point group mm2. In HSE06, r²SCAN, TASK and LAK it has a moment. In HSE06, r²SCAN and TASK a band edge isn't well defined. In LAK other states lie between the host's edges, so the cell's own gap is narrower.", "HSE06": 1.444, "r²SCAN": 0.659, "TASK": 0.762, "LAK": 0.928}], "agreement": {"margin": 0.01, "all methods": {"on_each_member's_sign": {"agree": 3, "disagree": 0}, "on_each_pair's_order": {"agree": 3, "disagree": 0}}, "TASK against r²SCAN": {"on_each_member's_sign": {"agree": 3, "disagree": 0}, "on_each_pair's_order": {"agree": 3, "disagree": 0}, "mean_difference": 0.124, "mean_absolute_difference_as_percent_of_the_mean_size": 17.5, "mean_absolute_difference_in_changes_between_members_as_percent_of_their_mean_size": 43.4}, "LAK against r²SCAN": {"on_each_member's_sign": {"agree": 3, "disagree": 0}, "on_each_pair's_order": {"agree": 3, "disagree": 0}, "mean_difference": 0.269, "mean_absolute_difference_as_percent_of_the_mean_size": 38.1, "mean_absolute_difference_in_changes_between_members_as_percent_of_their_mean_size": 2.4}, "HSE06 against r²SCAN": {"on_each_member's_sign": {"agree": 2, "disagree": 0}, "on_each_pair's_order": {"agree": 1, "disagree": 0}, "mean_difference": 0.782, "mean_absolute_difference_as_percent_of_the_mean_size": 113.7, "mean_absolute_difference_in_changes_between_members_as_percent_of_their_mean_size": 8.5}}}, {"quantity": "the change in the gap between the host's band edges, at the undoped lattice, in eV", "methods_and_checks": ["Plane-wave PAW calculations in VASP 6.6.1 (our patched build) of ordered supercells with the undoped lattice, on r²SCAN's structures (with rVV10 in a layered host), with no spin–orbit coupling. Our own script unfolds their bands onto the host's. None of these functionals has the carriers' dynamical screening, which narrows a real doped crystal's gap, and only the hybrid has part of their exchange. The gap's narrowing by carriers missed our check: for Si in β-Ga₂O₃ and Zn in GaAs, HSE06 gave only about 12% of that inferred from measurements, and the meta-GGAs about 5%. For 11 isovalent dopants in tetrahedral hosts and In₂O₃, HSE06's change of gap, with the lattice free, always had the measured sign, and a median error of 0.02 eV, or 18% (15 to 34% in the meta-GGAs). It missed our check on the differences between one host's dopants. The array's shape matters. For 147 dopants in two shapes of cell, scaled to one concentration, r²SCAN's change of gap differed by a median of 0.012 eV (28% of it), and for one in ten by over 0.04 eV, or more than its own size. The edges are the host's own, at Γ and at X, and each is the mean of any states that the dopant splits, at one k-point of the cell. Its own states, a split-off one or another valley may lie further into the gap."], "members": [{"member": "1.56% of the Si sites (7.6×10²⁰ cm⁻³)", "note": "It lowers its site's symmetry to the point group mm2. In r²SCAN, TASK and LAK it has a moment. In r²SCAN, TASK and LAK other states lie between the host's edges, so the cell's own gap is narrower.", "r²SCAN": 0.079, "TASK": 0.077, "LAK": 0.071}, {"member": "3.12% of the Si sites (1.5×10²¹ cm⁻³)", "note": "It lowers its site's symmetry to the point group mm2. In HSE06, r²SCAN, TASK and LAK it has a moment. In HSE06, r²SCAN, TASK and LAK other states lie between the host's edges, so the cell's own gap is narrower.", "HSE06": 0.214, "r²SCAN": 0.192, "TASK": 0.193, "LAK": 0.177}, {"member": "6.25% of the Si sites (3.0×10²¹ cm⁻³)", "note": "It lowers its site's symmetry to the point group mm2. In HSE06, r²SCAN, TASK and LAK it has a moment. In HSE06, r²SCAN and TASK a band edge isn't well defined. In LAK other states lie between the host's edges, so the cell's own gap is narrower.", "LAK": 0.413}], "agreement": {"margin": 0.01, "all methods": {"on_each_member's_sign": {"agree": 2, "disagree": 0}, "on_each_pair's_order": {"agree": 1, "disagree": 0}}, "r²SCAN against LAK": {"on_each_member's_sign": {"agree": 2, "disagree": 0}, "on_each_pair's_order": {"agree": 1, "disagree": 0}, "mean_difference": 0.0115, "mean_absolute_difference_as_percent_of_the_mean_size": 9.3, "mean_absolute_difference_in_changes_between_members_as_percent_of_their_mean_size": 6.6}, "TASK against LAK": {"on_each_member's_sign": {"agree": 2, "disagree": 0}, "on_each_pair's_order": {"agree": 1, "disagree": 0}, "mean_difference": 0.011, "mean_absolute_difference_as_percent_of_the_mean_size": 8.9, "mean_absolute_difference_in_changes_between_members_as_percent_of_their_mean_size": 9.4}}}, {"quantity": "the change in the gap once the lattice is free, in eV", "methods_and_checks": ["Plane-wave PAW calculations in VASP 6.6.1 (our patched build) of ordered supercells with the undoped lattice, on r²SCAN's structures (with rVV10 in a layered host), with no spin–orbit coupling. Our own script unfolds their bands onto the host's. None of these functionals has the carriers' dynamical screening, which narrows a real doped crystal's gap, and only the hybrid has part of their exchange. The gap's narrowing by carriers missed our check: for Si in β-Ga₂O₃ and Zn in GaAs, HSE06 gave only about 12% of that inferred from measurements, and the meta-GGAs about 5%. For 11 isovalent dopants in tetrahedral hosts and In₂O₃, HSE06's change of gap, with the lattice free, always had the measured sign, and a median error of 0.02 eV, or 18% (15 to 34% in the meta-GGAs). It missed our check on the differences between one host's dopants. The array's shape matters. For 147 dopants in two shapes of cell, scaled to one concentration, r²SCAN's change of gap differed by a median of 0.012 eV (28% of it), and for one in ten by over 0.04 eV, or more than its own size. The edges are the host's own, at Γ and at X, and each is the mean of any states that the dopant splits, at one k-point of the cell. Its own states, a split-off one or another valley may lie further into the gap. To that is added the undoped host's change of gap, in r²SCAN, under the strain that would free the doped cell."], "members": [{"member": "1.56% of the Si sites (7.6×10²⁰ cm⁻³)", "note": "It lowers its site's symmetry to the point group mm2. In r²SCAN, TASK and LAK it has a moment. In r²SCAN, TASK and LAK other states lie between the host's edges, so the cell's own gap is narrower.", "r²SCAN": 0.08, "TASK": 0.078, "LAK": 0.071}, {"member": "3.12% of the Si sites (1.5×10²¹ cm⁻³)", "note": "It lowers its site's symmetry to the point group mm2. In HSE06, r²SCAN, TASK and LAK it has a moment. In HSE06, r²SCAN, TASK and LAK other states lie between the host's edges, so the cell's own gap is narrower.", "HSE06": 0.216, "r²SCAN": 0.193, "TASK": 0.194, "LAK": 0.178}, {"member": "6.25% of the Si sites (3.0×10²¹ cm⁻³)", "note": "It lowers its site's symmetry to the point group mm2. In HSE06, r²SCAN, TASK and LAK it has a moment. In HSE06, r²SCAN and TASK a band edge isn't well defined. In LAK other states lie between the host's edges, so the cell's own gap is narrower.", "LAK": 0.415}], "agreement": {"margin": 0.01, "all methods": {"on_each_member's_sign": {"agree": 2, "disagree": 0}, "on_each_pair's_order": {"agree": 1, "disagree": 0}}, "r²SCAN against LAK": {"on_each_member's_sign": {"agree": 2, "disagree": 0}, "on_each_pair's_order": {"agree": 1, "disagree": 0}, "mean_difference": 0.012, "mean_absolute_difference_as_percent_of_the_mean_size": 9.6, "mean_absolute_difference_in_changes_between_members_as_percent_of_their_mean_size": 5.6}, "TASK against LAK": {"on_each_member's_sign": {"agree": 2, "disagree": 0}, "on_each_pair's_order": {"agree": 1, "disagree": 0}, "mean_difference": 0.0115, "mean_absolute_difference_as_percent_of_the_mean_size": 9.2, "mean_absolute_difference_in_changes_between_members_as_percent_of_their_mean_size": 8.4}}}, {"quantity": "the lattice's mean linear strain over the dopants' density, in Å³", "methods_and_checks": ["r²SCAN in VASP 6.6.1 (our patched build): the stress of an ordered supercell, relaxed at the undoped lattice, over the host's stiffness. Against measured lattices, for 17 dopants in Si, Ge, diamond, GaAs, GaSb and two oxides, the median error in the strain over the dopants' density was 0.25 Å³, or 9%, with every sign right, which passed our check. In those oxides, Nb's in SrTiO₃ was 1% too large, and Sn's in In₂O₃ 37% too small. It has no layered host."], "members": [{"member": "1.56% of the Si sites (7.6×10²⁰ cm⁻³)", "note": "It lowers its site's symmetry to the point group mm2. In r²SCAN, TASK and LAK it has a moment. In r²SCAN, TASK and LAK other states lie between the host's edges, so the cell's own gap is narrower.", "r²SCAN": 0.47}, {"member": "3.12% of the Si sites (1.5×10²¹ cm⁻³)", "note": "It lowers its site's symmetry to the point group mm2. In HSE06, r²SCAN, TASK and LAK it has a moment. In HSE06, r²SCAN, TASK and LAK other states lie between the host's edges, so the cell's own gap is narrower.", "r²SCAN": 0.46}, {"member": "6.25% of the Si sites (3.0×10²¹ cm⁻³)", "note": "It lowers its site's symmetry to the point group mm2. In HSE06, r²SCAN, TASK and LAK it has a moment. In HSE06, r²SCAN and TASK a band edge isn't well defined. In LAK other states lie between the host's edges, so the cell's own gap is narrower.", "r²SCAN": 0.4}]}]}